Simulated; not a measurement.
{"formula": "Ni(VO)2(PO4)2·4H2O", "space_group": "I4/m", "property": "magnetic ordering temperature, exchange couplings and magnons", "method": {"name": "r²SCAN+U (U = 2.4 eV on Ni and 1 eV on V) fit to collinear orders' energies, with a classical Monte Carlo", "program": "The DFT code and UppASD 6.0.2", "known_error": "On oxides and fluorides with a U it was mostly too low, and came within a quarter of the measured ordering temperature for 7 of 9 in our first test but only 1 of 11 in a second, where it gave 0.1 to 2 times the measured one, and it was far too high for a ferromagnetic iodide."}, "notes": ["These values belong to the calculated collinear order, which may well not be the real one, and another order would have others.", "The couplings are from the energies of collinear orders, with the relaxed crystal held. 13 runs were made, in cells of up to 54 atoms. The k-meshes have 16 to 32 points.", "The model leaves out anisotropy, which can hold a collinear order against a small gain.", "The Curie–Weiss temperature is much rougher than an ordering temperature, and can have the wrong sign where couplings compete.", "A coupling's neighbours are the number of such pairs that an atom of its first site has, on average.", "With a U the couplings and magnons may still be too strong. Classical spins order too low, which can hide that in the temperature.", "The remaining notes are on the crystal's structure and ground state.", "In our tests on oxides, the gap in r²SCAN with a U missed measured ones by 0.5 eV on average, and was about as often too wide as too narrow.", "r²SCAN+U can choose the wrong magnetic order, or give one to a crystal that really has none."], "caution": "Some of these results are doubtful; see the notes after them.", "structure": {"cell": {"a": 6.242, "c": 13.286}, "sites": [["Ni", "2a", 0, 0, 0], ["V", "4e", 0, 0, 0.2758], ["H", "16i", 0.1505, 0.3177, 0.4405], ["P", "4d", 0, 0.5, 0.25], ["O", "4e", 0, 0, 0.1551], ["O", "8h", 0.2005, 0.7407, 0], ["O", "16i", 0.0257, 0.3026, 0.3184]], "relaxed_in": "r²SCAN+U (U = 2.4 eV on Ni and 1 eV on V)", "starting_structure": "a calculated one from the Materials Project"}, "values": {"curie_temperature_K": null, "mean_field_temperature_K": null, "curie_weiss_temperature_K": 44, "model_keeps_the_order": false, "magnon_bandwidth_meV": null, "mean_spins_with_what_they_induce_μB": {"Ni": 2.0, "V": 1.0}, "chief_couplings": [{"pair": "Ni–V", "distance_Å": 3.66, "neighbours": 2, "J_meV": 8.8}, {"pair": "Ni–V", "distance_Å": 5.32, "neighbours": 8, "J_meV": -0.01}, {"pair": "Ni–V", "distance_Å": 7.24, "neighbours": 8, "J_meV": 0.0}, {"pair": "V–V", "distance_Å": 4.47, "neighbours": 4, "J_meV": 0.14}, {"pair": "V–V", "distance_Å": 5.96, "neighbours": 1, "J_meV": -0.05}, {"pair": "V–V", "distance_Å": 6.24, "neighbours": 4, "J_meV": -0.12}, {"pair": "Ni–Ni", "distance_Å": 6.24, "neighbours": 4, "J_meV": -0.07}]}, "ground_state": {"method": "r²SCAN+U", "program": "dft", "energy_above_hull_meV_per_atom": 0, "magnetic_order": "ferromagnetic", "kind_of_order_is_decided_in_this_method": false}, "notes_on_the_results": {"notes": ["They are fitted to E = −Σ J e·e over pairs of unit vectors, so a positive J favours parallel spins. There are 7 couplings, out to 7.2 Å, which take in those of longer bonds. The fit misses the energies by 0.00 meV per spin, where those energies span 12 meV per spin. One of the orders lies 0.25 meV per spin below the calculated order.", "All of one atom's couplings add up to: Ni +17.2, V +8.79 meV.", "Cooled in UppASD, the model ends in a spiral with a period of about 8.4 Å, 0.28 meV per spin below this order. That gain is 4.6% of the cooled state's energy. In that state the V–V pairs at 4.47 Å that are parallel in this order have a mean cosine of 0.00, and the V–V pairs at 6.24 Å that are parallel in this order have a mean cosine of −1.00.", "In a classical Monte Carlo (UppASD) the cooled state orders at 3.1 K, against 50 K in mean field. Since that state isn't the collinear order that was calculated, neither of its temperatures is given as a value.", "With the same couplings, quantum spins that all had one S would have mean-field and Curie–Weiss temperatures (S + 1)/S times as large as these classical ones. But the model's moments differ in size, and if the real spins do too, no such factor holds.", "The remaining notes are on the crystal's structure and ground state.", "The magnetic order is undecided, since the lowest states are too close to rank with confidence.", "The gap depends on the order: in r²SCAN+U and on the same k-points, another state, with opposed spins and no net moment, has a gap that is 0.20 eV wider."]}, "run_times": {"this_property": ["r²SCAN+U single point, 3 runs (27 atoms, 32 k-points, spin-polarised): 15 to 27 s each on 4 vCPUs (AMD EPYC), summing to 57 s.", "r²SCAN+U single point, 10 runs (54 atoms, 16 k-points, spin-polarised): 9 to 23 s each on 16 vCPUs (AMD EPYC), summing to 2.5 min.", "UppASD, classical Heisenberg Monte Carlo temperature scan with the model's ground state (3 spins and 29 couplings per cell, supercells of some thousands of spins): 20 s on 16 vCPUs (AMD EPYC).", "Together these used 50 vCPU-minutes."]}}